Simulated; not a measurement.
{"formula": "SiSe2", "space_group": "P2_1/c", "property": "spin–orbit splittings at the band edges", "method": {"name": "r²SCAN with spin–orbit coupling", "program": "dft", "known_error": "In our tests on 11 semiconductors with no atom heavier than tellurium, r²SCAN's split-off energies were typically 5% under the measured ones (in Carrier and Wei, arXiv:cond-mat/0403409), while its gaps are usually too narrow, and its spin splittings have had only one test against measurement (Sakano et al., arXiv:1205.3005)."}, "notes": ["The bands, and so the gap, were made self-consistent with spin–orbit coupling, with no atom moved.", "The crystal has an inversion, which with time reversal keeps every level twofold, so no band's spins are split.", "Coordinates of k are in the reciprocal axes of the conventional cell.", "The remaining notes are on the crystal's structure and ground state.", "A crystal with this formula and space group has been made, but this one began from another, predicted structure, and needn't have the same arrangement of atoms.", "The gap in r²SCAN+rVV10 is typically 20 to 30% too narrow, by our tests."], "structure": {"cell": {"a": 6.877, "b": 16.45, "c": 11.982, "beta": 90.69}, "sites": [["Si", "4e", 0.1616, 0.1543, 0.2789], ["Si", "4e", 0.1658, 0.5034, 0.2927], ["Si", "4e", 0.3355, 0.1507, 0.7227], ["Si", "4e", 0.336, 0.693, 0.2247], ["Se", "4e", 0.0888, 0.6707, 0.0996], ["Se", "4e", 0.1617, 0.0274, 0.2011], ["Se", "4e", 0.161, 0.2467, 0.1384], ["Se", "4e", 0.2236, 0.1119, 0.8938], ["Se", "4e", 0.281, 0.0347, 0.6219], ["Se", "4e", 0.3324, 0.6092, 0.3757], ["Se", "4e", 0.3379, 0.676, 0.7879], ["Se", "4e", 0.4177, 0.171, 0.3986]], "relaxed_in": "r²SCAN+rVV10", "starting_structure": "a guess, made by putting other elements into another crystal's structure, and relaxing or resizing it with learned potentials"}, "values": {"r²SCAN_gap_without_the_coupling_eV": 2.56, "r²SCAN_gap_with_the_coupling_eV": 2.55, "valence_top_at": "near k = (0, 0, 0.33)", "conduction_bottom_at": "Γ", "valence_spin_splitting_meV": 0, "valence_spin_splitting_coefficient_α_eV_Å": 0, "conduction_spin_splitting_meV": 0, "conduction_spin_splitting_coefficient_α_eV_Å": 0}, "measured": ["Measured on SiSe2 (phase not stated): band gap 2.4 eV."], "ground_state": {"method": "r²SCAN+rVV10", "program": "dft", "energy_above_hull_meV_per_atom": 0, "magnetic_order": "none"}, "notes_on_the_results": {"notes": ["Without the coupling, neither edge is a threefold level that lies clear of the other bands, so no split-off energy is given."]}, "run_times": {"this_property": ["r²SCAN single point, 2 runs (48 atoms): 16 s (8 k-points) and 29 s (36 k-points) on 16 vCPUs (AMD EPYC).", "r²SCAN single point with band energies, 2 runs (48 atoms, 8 k-points): 21 s (bands at 10 k-points) and 36 s (bands at 28 k-points) on 16 vCPUs (AMD EPYC).", "r²SCAN+SOC single point with band energies (48 atoms, 8 k-points, with a search for the band edges over many further k-points): 96 s on 16 vCPUs (AMD EPYC).", "Together these used 53 vCPU-minutes."]}}